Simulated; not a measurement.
{"formula": "Bi2P4O13", "space_group": "C2/c", "property": "point defect", "of": {"defect": "Mg on Bi's site"}, "method": {"name": "HSE06 supercell at one k-point, with the atoms held where r²SCAN left them after a search in PBEsol, and corrected for its size", "program": "VASP 6.6.1, with our DFT code for the band gap and the permittivities, and pydefect 0.10.1 for the correction", "known_error": "Only two deep acceptors' levels were checked, which were 0.06 and 0.13 eV deeper than measured; it binds localised holes less deeply than our study in r²SCAN, by up to 2 eV in the widest gaps."}, "notes": ["Charges from +1 to −1 were calculated, in a supercell of 114 atoms whose images lie 12.0 Å apart. There, at one mean-value k-point, away from Γ, VASP relaxed eight defect structures with PBEsol, and then, with r²SCAN, the best at each charge that the defect held. A relaxation stops, often at its first step in the second functional, once it is predicted to gain under 4 meV more in the first or 8 meV in the second, and that gain is counted. One that runs out of steps may have up to 50 meV left. The size correction (after Kumagai and Oba) uses a static permittivity of 10.0 to 17.5 by axis.", "Only the nearest neighbours are listed, so longer bonds may be left out.", "In such a compound of Bi, HSE06's gap may be too wide as well as too narrow, and the levels' depths err with it.", "The remaining notes are on the crystal's structure and ground state.", "With spin–orbit coupling a gap in r²SCAN is usually too narrow, so it needn't be nearer the real one than the gap without."], "structure": {"cell": {"a": 12.035, "b": 6.906, "c": 13.291, "beta": 106.4}, "sites": [["Bi", "8f", 0.1963, -0.0003, 0.0597], ["P", "8f", 0.0105, 0.3569, 0.3632], ["P", "8f", 0.2303, 0.4942, 0.1592], ["O", "4e", 0, 0.267, 0.25], ["O", "8f", 0.0018, 0.1941, 0.4343], ["O", "8f", 0.0966, 0.4994, 0.1569], ["O", "8f", 0.112, 0.4926, 0.3935], ["O", "8f", 0.1999, 0.0061, 0.7272], ["O", "8f", 0.2476, 0.1802, 0.9025], ["O", "8f", 0.249, 0.3276, 0.5988]], "relaxed_in": "r²SCAN", "starting_structure": "a measured one from the Crystallography Open Database"}, "values": {"host_band_gap_eV": 6.33, "stable_charges": [0, -1], "further_charges_may_be_stable": true, "transition_levels": [{"charges": "0/-1", "above_valence_band_eV": 0.64, "below_conduction_band_eV": 5.7}]}, "ground_state": {"method": "r²SCAN", "program": "our DFT code", "energy_above_hull_meV_per_atom": 0, "magnetic_order": "none"}, "notes_on_the_results": {"notes": ["VASP then ran HSE06 on two of the defect's structures and on the perfect cell, with the atoms held. Those are the states that were stable in r²SCAN or might become so, and the hybrid hasn't tested any other charge. The valence-band top is the perfect cell's highest level, moved by r²SCAN's step from its k-point to the true top, and the gap of 6.3 eV is HSE06's by our DFT code. These values leave out spin–orbit coupling, which narrows the ground state's gap by 1.00 eV.", "As the Fermi level rises through the gap, the defect's charge goes from 0 to −1. (0/−1) lies 0.64 eV above the valence-band top and 5.70 eV below the conduction-band bottom. No positive state was found to be stable in the gap (but no starting structure put a second hole into the first one's distortion).", "Counting from the valence-band top, the study from r²SCAN's energies, in the same gap, has (0/−1) at 1.40 eV. That study's energy at a charge of 0 isn't plain r²SCAN's, whose self-interaction tends to spread a carrier. The trapped hole's energy is taken from its orbital, as calculated in the same structure without that carrier.", "At a charge of −1, it has 5 O at 1.93 to 2.78 Å, where Bi had 6 O at 2.21 to 2.66 Å (of which 1 O is now 2.87 Å away), and lies 0.5 Å off the site. At a charge of 0, with one unpaired electron and 58% of the atoms' spin on one O, it has 5 O at 1.94 to 2.71 Å, where Bi had 6 O at 2.21 to 2.66 Å (of which 1 O is now 3.14 Å away), and lies 0.5 Å off the site.", "With self-interaction taken out, the study in r²SCAN traps a hole 1.40 eV from the valence-band top, at a charge of 0. Methods can differ by half an eV or more on such a carrier, even on one structure.", "The remaining notes are on the crystal's structure and ground state.", "Without spin–orbit coupling, a wide gap in r²SCAN of an oxide of Bi is typically within about 10% of the measured edge of absorption."]}, "run_times": {"this_property": ["Our DFT code, r²SCAN single point (38 atoms, 24 k-points): 23 s on 4 vCPUs (AMD EPYC).", "Our DFT code, r²SCAN single point (38 atoms, 72 k-points): 15 s on 16 vCPUs (AMD EPYC).", "Our DFT code, HSE06 single point with band energies (38 atoms, 15 k-points, bands at 5 k-points): 4.8 min on 16 vCPUs (AMD EPYC).", "Our DFT code, r²SCAN single point with band energies (38 atoms, 50 k-points, bands at 4 k-points): 34 s on 4 vCPUs (Intel Xeon 6975P-C).", "Our DFT code, r²SCAN DFPT Γ-point phonons, permittivity and Born charges with their ground state (38 atoms, 24 k-points, further k-points of its own for the field's response): 2.4 min on 16 vCPUs (AMD EPYC).", "pydefect, finite-size charge corrections, 17 runs: 2 to 4 s each on 4 vCPUs, summing to 45 s.", "Its runs, timed or not, include those on the perfect crystal, and the semilocal search for the defect's structures."]}}